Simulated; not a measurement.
{"formula": "LaSF", "space_group": "P4/nmm", "property": "lattice thermal conductivity", "of": {"temperature_K": 600}, "method": {"name": "the phonons' Boltzmann equation with three-phonon, four-phonon and isotope scattering, and wave-like tunnelling between branches, on forces from r²SCAN", "program": "The DFT code, phono3py 4.13 and FourPhonon 1.3, with our own scripts for the force constants", "known_error": "In our test of r²SCAN near 300 K on 7 crystals with such strongly damped phonons, it was typically a factor of 1.4 from the measured value, and mostly too low."}, "notes": ["The conductivity is a mean over directions, for the perfect lattice as it is at 0 K, whether or not that survives to this temperature.", "The force constants were fitted to the forces in 108 randomly displaced supercells, with Born charges found by perturbation theory with r²SCAN.", "The strongest bonds set the cubic forces' share, which says little of a loosely held atom.", "The carriers' medians are weighted by the heat that each mode carries, and that of the free path needn't be the product of the other two. These medians follow whichever modes still carry the heat, so more scattering can raise them.", "Branches are counted from the lowest at each wavevector.", "The phonons' mesh has 2,025 wavevectors, and a listed mode's share of the heat is that of all its equivalent wavevectors together. The modes nearest Γ also stand for the longer waves that the mesh misses, so their shares, and those of the lowest frequencies, depend on the mesh.", "Tunnelling between branches is in the conductivity, and is left out of the shares of the heat and of the medians.", "The grains' walls are taken to scatter every phonon. The values by axis within one grain have the bulk crystal's tunnelling.", "Wavevectors q are in the reciprocal axes of the conventional cell.", "The remaining notes are on the crystal's structure and ground state.", "The gap in r²SCAN is typically 20 to 30% too narrow, by our tests."], "caution": "Some of these results are doubtful; see the notes after them.", "values": {"conductivity_W_per_m_K": 2.3, "conductivity_by_axis_W_per_m_K": {"a": 2.4, "b": 2.4, "c": 2.2}, "isotopically_pure_conductivity_W_per_m_K": 2.3, "conductivity_in_100_nm_grains_W_per_m_K": 2.0, "conductivity_by_axis_within_one_100_nm_grain_W_per_m_K": {"a": 2.0, "b": 2.0, "c": 1.9}, "frequency_below_which_heat_is_carried_in_100_nm_grains_cm-1": {"50%": 77, "90%": 203}, "percent_of_heat_by_the_lowest_three_branches_in_100_nm_grains": 67, "lattice_thermal_diffusivity_mm2_per_s": 1.1, "isochoric_heat_capacity_MJ_per_m3_K": 2.12, "heat_carriers": {"median_free_path_nm": 9.2, "median_speed_km_per_s": 2.6, "median_lifetime_ps": 3.1, "percent_of_heat_capacity_that_carries_half_the_heat": 1.7}, "frequency_below_which_heat_is_carried_cm-1": {"50%": 67, "90%": 181}, "percent_of_heat_by_frequency_cm-1": {"0 to 25": 9, "25 to 50": 25, "50 to 75": 23, "75 to 100": 15, "100 to 125": 10, "125 to 150": 5, "150 to 175": 3, "175 to 200": 2, "200 to 225": 2, "225 to 250": 3, "over 250": 4}, "percent_of_heat_by_branch": {"1": 22, "2": 21, "3": 30, "4": 7, "5": 7, "6": 3, "7 to 18": 11}, "modes_that_carry_the_most_heat": [{"branch": 3, "at": "q = (1/15, 0, 0)", "equivalent_wavevectors": 4, "frequency_cm-1": 30, "speed_km_per_s": 5.4, "lifetime_ps": 24, "percent_of_heat": 4.4}, {"branch": 3, "at": "q = (1/15, 0, 1/9)", "equivalent_wavevectors": 8, "frequency_cm-1": 41, "speed_km_per_s": 5.3, "lifetime_ps": 11, "percent_of_heat": 3.2}, {"branch": 3, "at": "q = (1/15, 1/15, 1/9)", "equivalent_wavevectors": 8, "frequency_cm-1": 51, "speed_km_per_s": 5.2, "lifetime_ps": 8.7, "percent_of_heat": 2.2}, {"branch": 1, "at": "q = (1/15, 0, 1/9)", "equivalent_wavevectors": 8, "frequency_cm-1": 20, "speed_km_per_s": 2.6, "lifetime_ps": 29, "percent_of_heat": 2.1}, {"branch": 3, "at": "q = (1/15, 1/15, 0)", "equivalent_wavevectors": 4, "frequency_cm-1": 42, "speed_km_per_s": 5.3, "lifetime_ps": 13, "percent_of_heat": 2.0}, {"branch": 3, "at": "q = (0, 0, 1/9)", "equivalent_wavevectors": 2, "frequency_cm-1": 26, "speed_km_per_s": 5.0, "lifetime_ps": 26, "percent_of_heat": 1.9}, {"branch": 3, "at": "q = (2/15, 1/15, 1/9)", "equivalent_wavevectors": 16, "frequency_cm-1": 71, "speed_km_per_s": 4.9, "lifetime_ps": 3.9, "percent_of_heat": 1.5}, {"branch": 1, "at": "q = (1/15, 0, 0)", "equivalent_wavevectors": 4, "frequency_cm-1": 16, "speed_km_per_s": 2.9, "lifetime_ps": 26, "percent_of_heat": 1.4}], "heat_capacity_weighted_anharmonic_linewidth_percent_of_frequency": 4.6, "cubic_forces_at_classical_thermal_displacements_percent_of_harmonic": 21, "four_phonon_percent_of_heat_carrying_phonons_scattering": 9, "tunnelling_percent_of_conductivity": 10}, "structure": {"origin_choice": 2, "cell": {"a": 4.055, "c": 6.972}, "sites": [["La", "2c", 0.25, 0.25, 0.2299], ["S", "2c", 0.25, 0.25, 0.6517], ["F", "2a", 0.75, 0.25, 0]], "relaxed_in": "r²SCAN", "starting_structure": "a measured one from the Crystallography Open Database"}, "ground_state": {"method": "r²SCAN", "program": "dft", "energy_above_hull_meV_per_atom": 0, "magnetic_order": "none"}, "notes_on_the_results": {"notes": ["The conductivity would be 10% higher without four-phonon scattering, and 1% lower in the relaxation-time approximation.", "Our own correction for the longest sound waves, which phono3py's mesh samples poorly, gives 8% of the conductivity.", "Tunnelling isn't calculated again for the mean values without four-phonon scattering, with one isotope of each element and in grains, but is held at 0.22 W/(m K).", "By the fitted force constants, the lowest optical mode at Γ is 91 cm⁻¹, moving the atoms mostly perpendicular to c, with 95% of its kinetic energy on La; and the lowest mode of the waves that double the cell, at Z, is 59 cm⁻¹, moving the atoms mostly perpendicular to c, with 84% of its kinetic energy on La.", "At 600 K its phonons are strongly damped. Heat then also shifts their frequencies, which is left out, and can change the value by a third or more.", "A separate calculation of its harmonic spectrum, by frozen waves, found no imaginary mode at its own wavevectors.", "The remaining notes are on the crystal's structure and ground state.", "Learned potentials relaxed some other structures of this formula and put them higher, and DFT didn't calculate them, so one may still be lower."]}, "run_times": {"this_property": ["Drawing of randomly displaced supercells: 1 s on 4 vCPUs (AMD EPYC).", "r²SCAN single point, 110 runs: from 9 s (18 atoms, 12 k-points) to 34 s (30 atoms, 16 k-points) on 4 vCPUs (AMD EPYC), summing to 31 min.", "r²SCAN single point, 2 runs (30 atoms, 3×3×3 k-mesh): 15 to 16 s each on 16 vCPUs (AMD EPYC).", "r²SCAN DFPT permittivity and Born charges with their ground state (6 atoms, 128 k-points, further k-points of its own for the field's response): 27 s on 4 vCPUs (AMD EPYC).", "phono3py and FourPhonon, phonon Boltzmann transport with three-phonon scattering and randomly sampled four-phonon processes, after a fit of force constants to given forces (6 atoms, 2,025 three-phonon q-points): 4.5 min on 16 vCPUs (AMD EPYC).", "Together these used 3.5 vCPU-hours."]}}